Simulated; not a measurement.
{"formula": "Mg2ScCr3Se8", "space_group": "R-3m", "property": "magnetic ordering temperature, exchange couplings and magnons", "method": {"name": "r²SCAN fit to collinear orders' energies, with a classical Monte Carlo", "program": "The DFT code and UppASD 6.0.2", "known_error": "On insulators in our tests, it came within a quarter of the measured ordering temperature for 8 of 17, and was mostly too high."}, "notes": ["The couplings are from the energies of collinear orders, with the relaxed crystal held. 14 runs were made, in cells of up to 28 atoms. The k-meshes have 18 to 27 points.", "The magnons are from linear spin-wave theory without anisotropy.", "The Curie–Weiss temperature is much rougher than an ordering temperature, and can have the wrong sign where couplings compete.", "A coupling's neighbours are the number of such pairs that an atom of its first site has, on average.", "With the same couplings, quantum spins S would have mean-field and Curie–Weiss temperatures (S + 1)/S times as large as these classical ones.", "For Cr, Mn, Fe and Ni, r²SCAN's couplings are about 1.2 to 2.2 times too strong (judging by Alaei et al., arXiv:2504.15764). Classical spins order too low, which partly hides that in the temperature.", "The remaining notes are on the crystal's structure and ground state.", "r²SCAN can choose the wrong magnetic order, or give one to a crystal that really has none."], "caution": "The crystal's structure or ground state is in some doubt; see the notes after the results.", "values": {"neel_temperature_K": 91, "mean_field_temperature_K": 181, "curie_weiss_temperature_K": 162, "model_keeps_the_order": true, "magnon_bandwidth_meV": 52, "fastest_magnon_speed_km_per_s": 2.4, "slowest_magnon_speed_km_per_s": 1.5, "mean_spins_with_what_they_induce_μB": {"Cr": 3.0}, "chief_couplings": [{"pair": "Cr–Cr", "distance_Å": 3.83, "neighbours": 4, "spins": "parallel", "J_meV": 12.7}, {"pair": "Cr–Cr", "distance_Å": 6.63, "neighbours": 4, "spins": "opposed", "J_meV": 0.29}, {"pair": "Cr–Cr", "distance_Å": 7.66, "neighbours": 6, "spins": "33% opposed", "J_meV": -1.2}, {"pair": "Cr–Cr", "distance_Å": 7.66, "neighbours": 6, "spins": "67% opposed", "J_meV": -0.5}]}, "structure": {"cell": {"a": 7.665, "c": 18.763}, "sites": [["Mg", "6c", 0, 0, 0.3758], ["Sc", "3a", 0, 0, 0], ["Cr", "9d", 0.5, 0, 0.5], ["Se", "6c", 0, 0, 0.2376], ["Se", "18h", 0.155, 0.845, 0.0915]], "relaxed_in": "r²SCAN", "starting_structure": "a calculated one, made by putting other elements into a structure from the Materials Project or the Crystallography Open Database and relaxing it with the learned potential PET-OMat"}, "ground_state": {"method": "r²SCAN", "program": "dft", "energy_above_hull_meV_per_atom": 21, "magnetic_order": "antiferromagnetic"}, "notes_on_the_results": {"notes": ["They are fitted to E = −Σ J e·e over pairs of unit vectors, so a positive J favours parallel spins. There are 7 couplings, out to 7.7 Å, which take in those of longer bonds. Of the couplings, 1 is too small to tell from none, and taken as none. The fit misses the energies by 0.23 meV per spin, where those energies span 37 meV per spin.", "All of one atom's couplings add up to: Cr +46.9 meV. In such a sum each counts as positive where it favours this order. In the model, parallel spins lie 2.5 meV per spin above this order, with the structure held.", "In the model this order is stable against every small turn, so no spiral, canting or other order lies lower.", "The remaining notes are on the crystal's structure and ground state.", "Without a U, the gap in r²SCAN of a compound with moments on an open d shell can be several times too narrow."]}, "run_times": {"this_property": ["r²SCAN single point, 4 runs (spin-polarised): from 18 s (14 atoms, 3×3×3 k-mesh) to 44 s (28 atoms, 25 k-points) on 4 vCPUs (AMD EPYC), summing to 1.9 min.", "r²SCAN single point, 10 runs (28 atoms, spin-polarised): from 15 s to 29 s (both of those: 18 k-points) on 16 vCPUs (AMD EPYC), summing to 3.1 min.", "UppASD, classical Heisenberg Monte Carlo temperature scan with the model's ground state and spin waves (6 spins and 60 couplings per cell, supercells of some thousands of spins): 20 s on 16 vCPUs (AMD EPYC).", "Together these used 63 vCPU-minutes."]}}